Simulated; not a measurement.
{"formula": "CoNi4", "space_group": "R-3m", "property": "relaxed structure and formation energy", "method": {"name": "r²SCAN", "program": "dft", "known_error": "On magnetic metals in our tests, it missed measured formation enthalpies by 0.08 eV per atom and volumes by 2% on average. Its competing phases and elements may have used one too. Put on one zero, their energies agreed within 0.13 meV per atom in nine of ten, but about one magnetic run in fifty ended in another state."}, "notes": ["A learned potential took the relaxation's first steps, and DFT finished it. No distortion of lower symmetry was looked for, except any that an order of spins or orbitals brings, so the crystal may be unstable against one.", "The hull is built from a list of measured and predicted phases of these elements, in the same method. Most of those were relaxed by a learned potential and then loosely by DFT, which in a few left the potential's cell as it was.", "In our tests the cohesive energies of 22 transition metals missed by 0.4 eV per atom on average, and a compound carries its elements' errors in proportion.", "The states at the Fermi level are averaged over about 0.1 eV.", "A label such as Ni1 counts that element's sites, in the structure's order.", "The formation energy is relative to ferromagnetic fcc Co (lower in r²SCAN than its usual form) and ferromagnetic fcc Ni.", "Our list of phases has no other structure of this formula, so none was compared.", "r²SCAN puts the magnetic metals Cr, Fe and Co too low in energy beside many of their compounds, so one that has been made can seem unstable, most of all where that element is among its competing phases. In our tests, the formation energies of CoSb, Co₂P, Zr₂Co, HfCo₂, FeGe, FeSi and Cr₃Si lay about 0.1 to 0.2 eV per atom above measured ones, but those of Pt's alloys with Cr or Fe (CrPt₃, FePt, FePt₃ and Fe₃Pt) lay about as far below.", "r²SCAN can give a metal moments that are too large, or that the real one lacks, and can choose the wrong order."], "values": {"formation_energy_eV_per_atom": 0.003, "energy_above_hull_meV_per_atom": 14, "cohesive_energy_eV_per_atom": 4.66, "band_gap_eV": 0.0, "states_at_fermi_level_per_eV_per_atom": 1.17, "unenhanced_sommerfeld_coefficient_mJ_per_K2_per_mol_of_atoms": 2.77, "density_g_per_cm3": 9.24, "volume_Å3_per_atom": 10.55, "magnetic_order": "ferromagnetic", "kind_of_order_is_decided_in_this_method": true, "net_moment_μB_per_formula_unit": 4.81, "dimensions_of_bonding": 3, "is_polar": false, "nearest_neighbours_Å": {"Co–Co": 2.46, "Ni–Ni": 2.46}, "neighbours": {"Co": "6 Co at 2.46 Å and 6 Ni at 2.47 Å [cuboctahedron]", "Ni1": "12 Ni (9 at 2.46 and 3 at 2.47 Å) [cuboctahedron]", "Ni2": "9 Ni (6 at 2.46 and 3 at 2.47 Å) and 3 Co at 2.47 Å [cuboctahedron]"}, "lowest_mixture_of_other_formulas": [{"formula": "CoNi8", "space_group": "I4/mmm", "share_of_atoms": 0.771, "formation_energy_eV_per_atom": -0.007, "structure_is_from": "Alexandria"}, {"formula": "CoNi", "space_group": "Pmma", "share_of_atoms": 0.229, "formation_energy_eV_per_atom": -0.024, "structure_is_from": "our own calculations"}], "energy_above_that_mixture_meV_per_atom": 14}, "structure": {"cell": {"a": 2.456, "c": 30.306}, "sites": [["Co", "3a", 0, 0, 0], ["Ni", "6c", 0, 0, 0.1998], ["Ni", "6c", 0, 0, 0.4]], "relaxed_in": "r²SCAN", "before_relaxation": {"source": "a calculated one from the Alexandria database", "space_group": "R-3m", "cell": {"a": 2.486, "c": 30.525}, "sites": [["Co", "3a", 0, 0, 0], ["Ni", "6c", 0, 0, 0.2], ["Ni", "6c", 0, 0, 0.3996]]}}, "notes_on_the_results": {"notes": ["The relaxed crystal is itself among the listed phases, one from Alexandria."]}, "run_times": {"relaxation_and_ground_state": ["The learned potential PET-OMat, first guess at the structure, which DFT may not use (5 atoms): 9 s on 4 vCPUs (AMD EPYC).", "r²SCAN single point, 8 runs: from 6 s (5 atoms, 675 k-points, light settings) to 17 s (5 atoms, 1,600 k-points, spin-polarised, light settings) on 4 vCPUs (AMD EPYC), summing to 86 s.", "r²SCAN single point, 6 runs (spin-polarised): from 12 s (10 atoms, 392 k-points, light settings) to 26 s (20 atoms, 400 k-points, light settings) on 16 vCPUs (AMD EPYC), summing to 97 s.", "r²SCAN relaxation (5 atoms, 675 k-points, spin-polarised, 5 steps): 20 s on 4 vCPUs (AMD EPYC).", "r²SCAN relaxation, 5 runs (spin-polarised): from 11 s (5 atoms, 1,600 k-points, 6 steps) to 43 s (10 atoms, 405 k-points, 8 steps) on 16 vCPUs (AMD EPYC), summing to 2.0 min.", "r²SCAN single point, 5 runs (spin-polarised, light settings): from 31 s to 3.1 min (both of those: 10 atoms, 392 k-points) on 4 vCPUs (AMD EPYC), summing to 9.2 min.", "r²SCAN single point, 2 runs (10 atoms, 392 k-points, spin-polarised, light settings): 22 to 24 s each on 16 vCPUs (AMD EPYC).", "r²SCAN single point with band energies (5 atoms, 1,600 k-points, bands at 525 k-points, spin-polarised): 19 s on 16 vCPUs (AMD EPYC).", "Together these used 2.0 vCPU-hours."]}}